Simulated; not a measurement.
{"material": "amorphous Sc₂Si₂O₇ on monolayer MoS₂", "family": "amorphous insulators on monolayer channels", "design": {"channel": "MoS2", "host": "Si", "guest": "Sc", "share": 0.5, "nitrogen": 0}, "what": "one periodic stack of amorphous Sc₂Si₂O₇ and monolayer MoS₂, with two interfaces", "formula": "Mo12Sc22H8O81S24Si22", "method": "A stack is periodic, with one perfect trigonal prismatic sheet of 12 formula units between the two faces of a film of the insulator. The film was melted and quenched alone by the learned potential PET-MAD, with every mass set to 25 u, and four hydrogens on each face, which extra anions balance (two H₂O in an oxide). Restraints kept it within 21 Å, the anions apart, and each hydrogen on an anion near its face. That potential, with D3's dispersion, laid the sheet on the film and set the stack's height. Then r²SCAN+rVV10 relaxed its atoms for up to about eight steps at Γ, and r²SCAN at one other k-point lined up the sheet and the film's middle by the potentials at their atoms. The insulator's edges are medians over 6 cells of the glass alone, which PET-MAD quenched and r²SCAN relaxed. They are from PBE0 with 1/ε∞ of exact exchange, in one snapshot of PET-MAD's zero-point and 300 K vibrations. The sheet is cut from the 2H crystal, as r²SCAN+rVV10 relaxes that. Its edges are the free sheet's in HSE06, each moved as spin–orbit coupling moves r²SCAN's. The code is our DFT code, but for the crystal, the spin–orbit shifts and the glass's ε∞, which are VASP's.", "check_against_measurements": {"summary": "This method failed its check, against 20 barriers for holes by photoemission on MoS₂ and WS₂ of one or more layers. A change of insulator was 1.31 eV off (root mean square), where 0.5 was allowed and predicting no change gives 1.28. The values were 1.0 eV off, and the worst, one each of TiO₂ and ZnO, 2.5 eV. Three changes of channel on silica were 0.95 eV off, against 0.57. Six conduction edges by internal photoemission were from 0.4 eV too low to 1.4 eV too high. These figures are from before hydrogen was tethered to the anions in the melt. The channel's gap, which the barrier for electrons subtracts, is unchecked, as are the density, the permittivity and the bonds.", "properties": {}}, "caveats": ["The barriers rest on the dipoles of the film's faces, which the potential and the assumed amount of hydrogen set, and the standard errors leave that out. The potential feels no long-range field, and nothing keeps a film unpolarised. So a stack's barriers are for the film's middle, between faces whose own can differ by 2 eV. An insulator that is grown on a sheet may meet it quite differently, and its screening of the sheet's gap isn't included.", "A stack has a gap if r²SCAN gives it over 0.3 eV at its one k-point. The others are averaged in, and the mean is unsound if they are the majority.", "By our own rule, a cell is partly crystallised if its cations' strongest Bragg peak is over half a perfect crystal's. Glassy ones have 0.15 to 0.4 of it, and some lie between.", "The hybrid's gaps of these glasses can miss those of real films by about 2 eV either way. Silica's is 9.9 eV against a measured 8.9 (Afanas'ev and Stesmans, 2000).", "The quick quench leaves defects in some films, such as molecules of water, or silicon with under four anions."], "against_photoemission": "This very pair wasn't compared. In the check's SiO₂ on monolayer MoS₂, the insulator's conduction edge over the channel's valence edge is 1.41 eV above one group's measured value. In the check's SiO₂ on multilayer MoS₂, the insulator's conduction edge over the channel's valence edge is 0.97 eV above one group's measured value. This design may miss by another amount.", "this_stack": {"electron_barrier_ev": 2.17, "hole_barrier_ev": 3.199, "r2scan_gap_at_one_k_point_ev": 2.139}, "mean_of_all_stacks": {"electron_barrier_ev": 2.617, "hole_barrier_ev": 2.756, "percent_with_a_gap": 100.0}, "partly_crystallised": false, "strongest_bragg_peak_of_the_cations": 0.228, "closest_pair_across_without_hydrogen": {"atoms": "S–O", "angstrom": 3.06}, "hydrogens_on_no_anion": 0, "quench_ps": 14.4, "structure_from_learned_potential": {"lattice_angstrom": [[11.0, 0.0, 0.0], [-5.5, 9.526, 0.0], [0.0, 0.0, 26.34]], "sites_fractional": [["Mo", 0.1607, 0.6712, 0.067], ["S", 0.8264, 0.3389, 0.0091], ["S", 0.8256, 0.337, 0.1256], ["Mo", 0.327, 0.0046, 0.067], ["S", 0.9938, 0.6712, 0.008], ["S", 0.9944, 0.6723, 0.1261], ["Mo", 0.1615, 0.1712, 0.0667], ["S", 0.8273, 0.8372, 0.0077], ["S", 0.8274, 0.8377, 0.1256], ["Mo", 0.3274, 0.5041, 0.0668], ["S", 0.9942, 0.1713, 0.0078], ["S", 0.9945, 0.1706, 0.1253], ["Mo", 0.4938, 0.8373, 0.0667], ["S", 0.1606, 0.5045, 0.008], ["S", 0.1607, 0.5046, 0.1259], ["Mo", 0.4934, 0.3379, 0.067], ["S", 0.161, 0.0047, 0.0078], ["S", 0.1606, 0.0048, 0.1257], ["Mo", 0.6605, 0.6709, 0.0668], ["S", 0.3276, 0.338, 0.0077], ["S", 0.3272, 0.3382, 0.1259], ["Mo", 0.8269, 0.0036, 0.0665], ["S", 0.494, 0.671, 0.0079], ["S", 0.4939, 0.6711, 0.1257], ["Mo", 0.6592, 0.17, 0.0668], ["S", 0.3274, 0.8382, 0.008], ["S", 0.3279, 0.8383, 0.1259], ["Mo", 0.8267, 0.5052, 0.0674], ["S", 0.4934, 0.1713, 0.008], ["S", 0.4935, 0.1715, 0.126], ["Mo", 0.9943, 0.8383, 0.0667], ["S", 0.6603, 0.5042, 0.0081], ["S", 0.6596, 0.5048, 0.1262], ["Mo", 0.9937, 0.3378, 0.067], ["S", 0.6602, 0.0041, 0.0077], ["S", 0.6599, 0.0036, 0.1257], ["Sc", 0.3701, 0.7354, 0.6293], ["Si", 0.5634, 0.1136, 0.397], ["O", 0.7814, 0.6995, 0.8502], ["Si", 0.1287, 0.2007, 0.6385], ["O", 0.9835, 0.8213, 0.6727], ["O", 0.4816, 0.0865, 0.3424], ["Sc", 0.7701, 0.9452, 0.5937], ["Sc", 0.7399, 0.6229, 0.7826], ["O", 0.9385, 0.3204, 0.4136], ["O", 0.0799, 0.5659, 0.5254], ["Si", 0.7841, 0.3603, 0.6302], ["O", 0.2113, 0.9629, 0.6066], ["Sc", 0.9096, 0.9668, 0.7082], ["O", 0.1529, 0.4961, 0.3534], ["O", 0.5351, 0.6778, 0.3844], ["O", 0.5472, 0.4792, 0.4445], ["Si", 0.4154, 0.2936, 0.5746], ["O", 0.094, 0.3711, 0.263], ["O", 0.0796, 0.3164, 0.6349], ["O", 0.8674, 0.3055, 0.3154], ["O", 0.6226, 0.1572, 0.5128], ["O", 0.029, 0.6016, 0.4295], ["Si", 0.7203, 0.0706, 0.7631], ["O", 0.4953, 0.6207, 0.5333], ["O", 0.3922, 0.2385, 0.297], ["O", 0.7268, 0.1252, 0.8216], ["O", 0.9915, 0.0498, 0.6187], ["O", 0.5889, 0.8919, 0.5482], ["Si", 0.9074, 0.5288, 0.5335], ["O", 0.7049, 0.8096, 0.4766], ["O", 0.0422, 0.8557, 0.4229], ["O", 0.4639, 0.7956, 0.463], ["O", 0.5087, 0.6567, 0.6328], ["O", 0.5389, 0.4528, 0.5891], ["O", 0.2665, 0.2553, 0.6012], ["O", 0.9933, 0.1939, 0.8443], ["Sc", 0.205, 0.7863, 0.3115], ["O", 0.2694, 0.5054, 0.4455], ["O", 0.4153, 0.2902, 0.5121], ["O", 0.274, 0.4012, 0.7998], ["Si", 0.1604, 0.3764, 0.3188], ["O", 0.8805, 0.1143, 0.7455], ["O", 0.5681, 0.4735, 0.3468], ["O", 0.84, 0.4877, 0.589], ["O", 0.5337, 0.4571, 0.8352], ["Si", 0.0558, 0.8181, 0.7277], ["O", 0.8381, 0.1824, 0.2278], ["O", 0.334, 0.9782, 0.2606], ["Si", 0.9286, 0.3307, 0.257], ["Sc", 0.8633, 0.7619, 0.477], ["O", 0.7311, 0.9175, 0.6626], ["Si", 0.1293, 0.7724, 0.4266], ["Si", 0.4277, 0.433, 0.7864], ["O", 0.0569, 0.95, 0.7584], ["O", 0.3109, 0.8022, 0.5604], ["O", 0.3655, 0.7403, 0.3142], ["O", 0.1449, 0.168, 0.6972], ["O", 0.2164, 0.8251, 0.4807], ["Sc", 0.3274, 0.3604, 0.4592], ["Sc", 0.5846, 0.7484, 0.7123], ["O", 0.4393, 0.9501, 0.6402], ["Sc", 0.0126, 0.8745, 0.6009], ["O", 0.9151, 0.4124, 0.6699], ["Si", 0.5593, 0.7723, 0.5052], ["Sc", 0.2611, 0.0937, 0.7426], ["Sc", 0.9236, 0.4744, 0.751], ["O", 0.4544, 0.1732, 0.5882], ["O", 0.5991, 0.9071, 0.7598], ["Si", 0.7741, 0.2093, 0.537], ["Si", 0.3543, 0.0814, 0.3107], ["O", 0.0779, 0.2183, 0.3438], ["O", 0.964, 0.6706, 0.7564], ["Si", 0.1634, 0.7367, 0.5336], ["O", 0.6649, 0.041, 0.3914], ["O", 0.1722, 0.586, 0.6331], ["O", 0.0183, 0.6357, 0.3129], ["O", 0.2489, 0.7932, 0.386], ["Sc", 0.5768, 0.2717, 0.7275], ["O", 0.8676, 0.3637, 0.5107], ["Si", 0.3692, 0.0465, 0.6296], ["Sc", 0.0446, 0.0181, 0.371], ["O", 0.3886, 0.1228, 0.684], ["Sc", 0.0682, 0.4189, 0.4677], ["Sc", 0.438, 0.9366, 0.7219], ["O", 0.9179, 0.4577, 0.2305], ["O", 0.7304, 0.4308, 0.7643], ["O", 0.1955, 0.9833, 0.3319], ["O", 0.6528, 0.1388, 0.7253], ["O", 0.799, 0.548, 0.495], ["O", 0.7738, 0.2241, 0.5983], ["O", 0.1032, 0.4476, 0.7254], ["O", 0.0102, 0.7272, 0.5462], ["Sc", 0.873, 0.1649, 0.3657], ["Sc", 0.7103, 0.8739, 0.4011], ["O", 0.3987, 0.7475, 0.702], ["Si", 0.8759, 0.2388, 0.8476], ["O", 0.852, 0.1166, 0.5258], ["O", 0.7757, 0.7882, 0.7396], ["O", 0.7439, 0.7423, 0.5799], ["Sc", 0.9578, 0.4828, 0.364], ["Sc", 0.079, 0.296, 0.7792], ["O", 0.8546, 0.9618, 0.3468], ["O", 0.7704, 0.7002, 0.4041], ["O", 0.5304, 0.57, 0.7524], ["Sc", 0.4514, 0.9544, 0.5037], ["O", 0.1099, 0.2505, 0.4895], ["O", 0.6533, 0.3431, 0.6593], ["Si", 0.4043, 0.3527, 0.339], ["O", 0.97, 0.9592, 0.5206], ["O", 0.4462, 0.044, 0.4403], ["O", 0.3271, 0.4316, 0.3136], ["O", 0.3251, 0.2752, 0.3915], ["O", 0.9505, 0.3775, 0.8093], ["Sc", 0.6189, 0.3466, 0.4741], ["Si", 0.6092, 0.5806, 0.3949], ["O", 0.4136, 0.2957, 0.7578], ["O", 0.419, 0.0664, 0.7802], ["O", 0.2212, 0.8734, 0.7225], ["Si", 0.9712, 0.0927, 0.4931], ["Si", 0.5776, 0.6162, 0.5866], ["O", 0.8345, 0.2752, 0.9025], ["Sc", 0.3416, 0.6619, 0.392], ["Si", 0.0821, 0.4467, 0.665], ["O", 0.6543, 0.2824, 0.4095], ["O", 0.9241, 0.0442, 0.4338], ["H", 0.4157, 0.9954, 0.2414], ["H", 0.9483, 0.5374, 0.2538], ["H", 0.3911, 0.6907, 0.2903], ["H", 0.8857, 0.1597, 0.2019], ["H", 0.8351, 0.7994, 0.8548], ["H", 0.9086, 0.3571, 0.9185], ["H", 0.4582, 0.0871, 0.8138], ["H", 0.5544, 0.5306, 0.8594]]}, "structure_after_r2scan": {"lattice_angstrom": [[11.0, 0.0, 0.0], [-5.5, 9.526, 0.0], [0.0, 0.0, 26.34]], "sites_fractional": [["Mo", 0.1406, 0.6722, 0.0669], ["S", 0.807, 0.3402, 0.0076], ["S", 0.8061, 0.338, 0.1255], ["Mo", 0.3076, 0.0056, 0.0669], ["S", 0.9742, 0.6724, 0.0076], ["S", 0.9744, 0.6728, 0.1263], ["Mo", 0.1419, 0.1724, 0.0668], ["S", 0.8076, 0.8386, 0.0073], ["S", 0.8076, 0.8392, 0.1259], ["Mo", 0.3074, 0.5054, 0.0667], ["S", 0.975, 0.1722, 0.0075], ["S", 0.9745, 0.172, 0.1252], ["Mo", 0.4743, 0.8388, 0.0666], ["S", 0.1406, 0.5058, 0.0074], ["S", 0.1405, 0.5052, 0.126], ["Mo", 0.4745, 0.3393, 0.0669], ["S", 0.1413, 0.0058, 0.0074], ["S", 0.1413, 0.0057, 0.1262], ["Mo", 0.6409, 0.6723, 0.0668], ["S", 0.3081, 0.339, 0.0074], ["S", 0.308, 0.3393, 0.1261], ["Mo", 0.8072, 0.0051, 0.0664], ["S", 0.4743, 0.672, 0.0074], ["S", 0.474, 0.6722, 0.126], ["Mo", 0.6407, 0.172, 0.0663], ["S", 0.3073, 0.8388, 0.0076], ["S", 0.3079, 0.8389, 0.1261], ["Mo", 0.8075, 0.5061, 0.067], ["S", 0.4738, 0.1724, 0.0074], ["S", 0.4748, 0.1722, 0.1261], ["Mo", 0.9745, 0.8393, 0.0668], ["S", 0.641, 0.5058, 0.0075], ["S", 0.6409, 0.506, 0.1263], ["Mo", 0.9737, 0.3391, 0.0666], ["S", 0.6408, 0.0053, 0.007], ["S", 0.6407, 0.0055, 0.1257], ["Sc", 0.3767, 0.7387, 0.6289], ["Si", 0.5676, 0.1153, 0.3972], ["O", 0.7882, 0.7002, 0.848], ["Si", 0.1356, 0.2059, 0.6413], ["O", 0.9798, 0.8121, 0.6695], ["O", 0.4865, 0.0885, 0.3426], ["Sc", 0.774, 0.9425, 0.5919], ["Sc", 0.7531, 0.6225, 0.7803], ["O", 0.9437, 0.3236, 0.4153], ["O", 0.0872, 0.5706, 0.5256], ["Si", 0.7922, 0.3649, 0.63], ["O", 0.2181, 0.9639, 0.6081], ["Sc", 0.9094, 0.9636, 0.7065], ["O", 0.1563, 0.499, 0.3549], ["O", 0.5387, 0.6781, 0.3854], ["O", 0.5482, 0.4781, 0.4457], ["Si", 0.4178, 0.2897, 0.5749], ["O", 0.0965, 0.3748, 0.2647], ["O", 0.0878, 0.3219, 0.633], ["O", 0.8718, 0.3076, 0.3177], ["O", 0.6289, 0.1618, 0.5127], ["O", 0.0338, 0.6054, 0.4306], ["Si", 0.7237, 0.0665, 0.7631], ["O", 0.4936, 0.6198, 0.5321], ["O", 0.3959, 0.2398, 0.2972], ["O", 0.7438, 0.1176, 0.8223], ["O", 0.9997, 0.0526, 0.6227], ["O", 0.591, 0.8918, 0.5483], ["Si", 0.9141, 0.5314, 0.5333], ["O", 0.706, 0.8117, 0.4764], ["O", 0.0453, 0.859, 0.424], ["O", 0.4635, 0.7972, 0.4633], ["O", 0.5103, 0.6515, 0.6313], ["O", 0.5431, 0.4508, 0.5863], ["O", 0.2724, 0.2543, 0.6037], ["O", 0.0136, 0.182, 0.8348], ["Sc", 0.2084, 0.788, 0.3115], ["O", 0.2745, 0.5053, 0.4452], ["O", 0.4128, 0.283, 0.5124], ["O", 0.2873, 0.4056, 0.7963], ["Si", 0.1638, 0.3797, 0.3204], ["O", 0.8793, 0.1143, 0.7396], ["O", 0.5703, 0.4725, 0.3483], ["O", 0.8501, 0.4928, 0.5893], ["O", 0.5441, 0.4623, 0.8368], ["Si", 0.0588, 0.8148, 0.7232], ["O", 0.8396, 0.1801, 0.2315], ["O", 0.3405, 0.9808, 0.2608], ["Si", 0.9305, 0.331, 0.259], ["Sc", 0.8625, 0.7605, 0.479], ["O", 0.7316, 0.9079, 0.6601], ["Si", 0.1332, 0.7763, 0.4271], ["Si", 0.4396, 0.4288, 0.7873], ["O", 0.0595, 0.9466, 0.7536], ["O", 0.3167, 0.8078, 0.5607], ["O", 0.3707, 0.7438, 0.3155], ["O", 0.1541, 0.1861, 0.7015], ["O", 0.2214, 0.8301, 0.4811], ["Sc", 0.329, 0.3588, 0.4597], ["Sc", 0.5871, 0.7387, 0.7109], ["O", 0.4465, 0.9524, 0.643], ["Sc", 0.0214, 0.8797, 0.5999], ["O", 0.9214, 0.4135, 0.6703], ["Si", 0.5595, 0.7728, 0.5048], ["Sc", 0.2666, 0.0856, 0.7454], ["Sc", 0.9379, 0.4737, 0.7523], ["O", 0.4591, 0.1707, 0.5887], ["O", 0.6058, 0.9018, 0.7584], ["Si", 0.7796, 0.2125, 0.5374], ["Si", 0.359, 0.0829, 0.3108], ["O", 0.0811, 0.2216, 0.3452], ["O", 0.9719, 0.6705, 0.7543], ["Si", 0.169, 0.7411, 0.5339], ["O", 0.6687, 0.0424, 0.3923], ["O", 0.1758, 0.5912, 0.6308], ["O", 0.0222, 0.6371, 0.3144], ["O", 0.2514, 0.7957, 0.3862], ["Sc", 0.5856, 0.2786, 0.726], ["O", 0.8769, 0.3663, 0.5116], ["Si", 0.3755, 0.0476, 0.6319], ["Sc", 0.0514, 0.0212, 0.372], ["O", 0.3937, 0.1301, 0.685], ["Sc", 0.0752, 0.422, 0.4687], ["Sc", 0.4395, 0.9276, 0.7251], ["O", 0.9144, 0.4538, 0.2317], ["O", 0.7437, 0.4306, 0.7631], ["O", 0.2003, 0.9846, 0.3322], ["O", 0.6422, 0.1324, 0.7311], ["O", 0.8024, 0.5468, 0.4953], ["O", 0.7787, 0.2272, 0.5986], ["O", 0.1158, 0.454, 0.7232], ["O", 0.0143, 0.7303, 0.5453], ["Sc", 0.8782, 0.1671, 0.3679], ["Sc", 0.7154, 0.8746, 0.4008], ["O", 0.4028, 0.7413, 0.7015], ["Si", 0.8994, 0.2291, 0.8447], ["O", 0.8537, 0.1164, 0.5262], ["O", 0.779, 0.785, 0.7382], ["O", 0.7438, 0.7388, 0.5757], ["Sc", 0.9606, 0.4855, 0.3655], ["Sc", 0.0963, 0.292, 0.7709], ["O", 0.8618, 0.9632, 0.3481], ["O", 0.7729, 0.6979, 0.4059], ["O", 0.5421, 0.5548, 0.7484], ["Sc", 0.4548, 0.9586, 0.5044], ["O", 0.1131, 0.2512, 0.4904], ["O", 0.6595, 0.3472, 0.6579], ["Si", 0.4066, 0.352, 0.3398], ["O", 0.9707, 0.9611, 0.5225], ["O", 0.4502, 0.0481, 0.4407], ["O", 0.3299, 0.4323, 0.3153], ["O", 0.3269, 0.2718, 0.392], ["O", 0.9651, 0.3692, 0.8076], ["Sc", 0.6188, 0.3441, 0.4744], ["Si", 0.6112, 0.5801, 0.3962], ["O", 0.4238, 0.2822, 0.7659], ["O", 0.3888, 0.0227, 0.7863], ["O", 0.2237, 0.8723, 0.7161], ["Si", 0.9739, 0.0944, 0.4938], ["Si", 0.5786, 0.6134, 0.5844], ["O", 0.8713, 0.2614, 0.9025], ["Sc", 0.3447, 0.6639, 0.3925], ["Si", 0.0895, 0.452, 0.6632], ["O", 0.6595, 0.2842, 0.4099], ["O", 0.9276, 0.0462, 0.4346], ["H", 0.4226, 0.9978, 0.2418], ["H", 0.9461, 0.5366, 0.2532], ["H", 0.4048, 0.703, 0.291], ["H", 0.8804, 0.1597, 0.2026], ["H", 0.8458, 0.7992, 0.8544], ["H", 0.9477, 0.3418, 0.9184], ["H", 0.4517, 0.0746, 0.8135], ["H", 0.5794, 0.5458, 0.8575]]}, "definitions": "The barrier for holes is the channel's valence edge less the insulator's, and that for electrons is the insulator's conduction edge less the channel's. By our own rule, the glass's valence edge passes over one filled level for every 20 anions, which in oxides usually puts it 0.2 to 0.7 eV under the highest, and with nitrogen can put it further. Its conduction edge passes over up to as many empty levels that are spread over fewer than ten atoms.", "run_times": ["r²SCAN and HSE06 on the channel in our DFT code, 2 runs (3 to 12 atoms): 8 to 30 s each on 16 vCPUs (AMD EPYC, Intel Xeon).", "melt, quench and vibrations of the glass with PET-MAD, 6 runs (110 atoms): 1,724 to 2,504 s each on 4 vCPUs (AMD EPYC).", "r²SCAN relaxation of the glass in our DFT code, 6 runs (110 atoms): 144 to 370 s each on 16 vCPUs (AMD EPYC, Intel Xeon).", "levels of the glass in our DFT code, once with HSE06 and twice with dielectric-dependent PBE0, 6 runs (110 atoms): 204 to 1,012 s each on 16 vCPUs (AMD EPYC).", "melt and quench of the film with PET-MAD, 16 runs (133 atoms): 1,835 to 2,863 s each on 4 vCPUs (AMD EPYC).", "relaxation of the sheet on the film with PET-MAD and D3, 16 runs (169 atoms): 465 to 629 s each on 4 vCPUs (AMD EPYC).", "r²SCAN+rVV10 relaxation of the stack in our DFT code, 16 runs (169 atoms): 57 to 307 s each on 16 vCPUs (AMD EPYC, Intel Xeon)."]}